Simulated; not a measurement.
{"formula": "LaMoON2", "space_group": "P2_1/c", "property": "electric field gradients and quadrupole couplings", "method": {"name": "r²SCAN", "program": "dft", "known_error": "In our tests on 74 crystals, 83 quadrupole couplings of various elements lay typically 10% from the measured ones, and within 25% four times in five, though small ones can be far off."}, "notes": ["The gradients are for atoms at rest. Vzz is the tensor's principal value of largest size. A coupling is the size of eQVzz/h, for the isotope's tabulated quadrupole moment Q (Stone, IAEA, INDC(NDS)-0833, 2021). A site's number counts its element's sites in the structure's order."], "caution": "Some of these results are doubtful; see the notes after them.", "structure": {"cell": {"a": 7.929, "b": 7.944, "c": 11.314, "beta": 134.43}, "sites": [["La", "4e", 0.0198, 0.2383, 0.0085], ["La", "4e", 0.479, 0.7369, 0.4894], ["Mo", "4e", 0.0276, 0.0022, 0.2674], ["Mo", "4e", 0.4924, 0.5044, 0.2326], ["O", "4e", 0.2089, 0.5254, 0.5], ["O", "4e", 0.2974, 0.0223, 0.7975], ["N", "4e", 0.0033, 0.7492, 0.2313], ["N", "4e", 0.2212, 0.5206, 0.9998], ["N", "4e", 0.2872, 0.0173, 0.287], ["N", "4e", 0.4923, 0.2481, 0.2258]], "relaxed_in": "r²SCAN", "starting_structure": "a calculated one from the Open Quantum Materials Database"}, "values": {"sites": {"La1": {"Vzz_1e21_V_per_m2": 9.7, "asymmetry": 0.96, "isotope": "139La", "quadrupole_coupling_size_MHz": 48.3, "highest_NQR_line_MHz": 9.33}, "La2": {"Vzz_1e21_V_per_m2": 10.6, "asymmetry": 0.64, "isotope": "139La", "quadrupole_coupling_size_MHz": 52.7, "highest_NQR_line_MHz": 10.8}, "Mo1": {"Vzz_1e21_V_per_m2": -7.4, "asymmetry": 0.5, "isotope": "95Mo", "quadrupole_coupling_size_MHz": 3.94, "highest_NQR_line_MHz": 1.13}, "Mo2": {"Vzz_1e21_V_per_m2": -7.23, "asymmetry": 0.64, "isotope": "95Mo", "quadrupole_coupling_size_MHz": 3.84, "highest_NQR_line_MHz": 1.08}, "O1": {"Vzz_1e21_V_per_m2": 3.62, "asymmetry": 0.46, "isotope": "17O", "quadrupole_coupling_size_MHz": 2.24, "highest_NQR_line_MHz": 0.648}, "O2": {"Vzz_1e21_V_per_m2": 3.37, "asymmetry": 0.72, "isotope": "17O", "quadrupole_coupling_size_MHz": 2.09, "highest_NQR_line_MHz": 0.578}, "N1": {"Vzz_1e21_V_per_m2": -2.43, "asymmetry": 0.19, "Vzz_axis": "at 15° to its shortest bond (to Mo)", "isotope": "14N", "quadrupole_coupling_size_MHz": 1.2, "highest_NQR_line_MHz": 0.956}, "N2": {"Vzz_1e21_V_per_m2": -2.58, "asymmetry": 0.49, "Vzz_axis": "towards a neighbouring Mo", "isotope": "14N", "quadrupole_coupling_size_MHz": 1.27, "highest_NQR_line_MHz": 1.11}, "N3": {"Vzz_1e21_V_per_m2": -2.64, "asymmetry": 0.53, "Vzz_axis": "along a (towards a neighbouring Mo)", "isotope": "14N", "quadrupole_coupling_size_MHz": 1.31, "highest_NQR_line_MHz": 1.15}, "N4": {"Vzz_1e21_V_per_m2": -2.45, "asymmetry": 0.41, "Vzz_axis": "towards a neighbouring Mo", "isotope": "14N", "quadrupole_coupling_size_MHz": 1.21, "highest_NQR_line_MHz": 1.03}}}, "ground_state": {"method": "r²SCAN", "program": "dft", "energy_above_hull_meV_per_atom": 0, "magnetic_order": "none"}, "notes_on_the_results": {"notes": ["By Löwdin's projections, N2's p orbital along the axis of Vzz holds 1.39 electrons, and the two across it 1.33 each on average; N3's p orbital along the axis of Vzz holds 1.39 electrons, and the two across it 1.33 each on average; N4's p orbital along the axis of Vzz holds 1.43 electrons, and the two across it 1.35 each on average. These counts move charge from anions to cations, so they compare only between sites with like neighbours, and to about 0.03 electron. In our tests an imbalance of under 0.2 electron followed the gradient poorly.", "At La1, La2, Mo1, Mo2, O1 and O2, a coarser mesh of k-points may change the gradient by up to a quarter, or by 0.04 × 10²¹ V/m² where it is small.", "Where the asymmetry is near 1, Vzz's sign and axis say little."]}, "run_times": {"this_property": ["r²SCAN single point with electric field gradients, 2 runs (40 atoms): 29 s (120 k-points) and 39 s (200 k-points) on 16 vCPUs (AMD EPYC).", "r²SCAN single point (40 atoms, 200 k-points): 75 s on 16 vCPUs (AMD EPYC).", "Together these used 38 vCPU-minutes."]}}